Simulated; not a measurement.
{"formula": "MgTiW(PO4)3", "space_group": "Cc", "property": "Bader charges", "method": {"name": "r²SCAN+U (U = 1.4 eV on Ti and 3 eV on W), with Bader's analysis of the density", "program": "our DFT code", "known_error": "In our tests on over 100 crystals, our DFT code's and VASP's mean charges of an element differed by 0.01 e in the median, and by about 0.3 e at most, in perchlorates, where our DFT code's match a calculation with all the electrons."}, "notes": ["Sites are numbered by element in the order of the structure's list, and are given only where an element's atoms differ by 0.05 e or more.", "A Bader charge is not an oxidation state: in a salt it's usually smaller, and in an alloy it also counts how the atoms share the space.", "Our own script averages the atoms' charges, and gives any maximum of the density on a bond between two like atoms of a non-metal or metalloid to those atoms.", "The values leave out spin–orbit coupling.", "The remaining notes are on the crystal's structure and ground state.", "The gap in r²SCAN+U may be too narrow, but a U on Mo or W can also open a gap in a crystal that is really a metal.", "The magnetic orders were compared without spin–orbit coupling, which is strong on W, and can change which is lowest.", "r²SCAN+U can choose the wrong magnetic order, or give one to a crystal that really has none.", "A U can give moments to a compound with one d electron that really has none, as it does the metal SrVO₃, and VO₂, whose ions really pair.", "With a U, an order of the d orbitals can distort a crystal far more than it really does."], "caution": "The crystal's structure or ground state is in some doubt; see the notes after the results.", "values": {"mean_charges_e": {"Mg": 1.8, "Ti": 2.16, "W": 2.64, "P": 3.91, "O": -1.53}, "charges_of_unlike_sites_e": {"O1": -1.51, "O2": -1.57, "O3": -1.53, "O4": -1.57, "O5": -1.53, "O6": -1.48, "O7": -1.52, "O8": -1.47, "O9": -1.54, "O10": -1.51, "O11": -1.52, "O12": -1.57}, "mean_basin_volumes_Å3": {"Mg": 5.4, "Ti": 8.1, "W": 11.3, "P": 2.8, "O": 15.8}}, "structure": {"cell": {"a": 14.649, "b": 8.663, "c": 8.592, "beta": 124.04}, "sites": [["Mg", "4a", 0, 0.2499, 0], ["Ti", "4a", 0.1433, 0.2502, 0.8672], ["W", "4a", 0.3556, 0.248, 0.6494], ["P", "4a", 0.0991, 0.3971, 0.4637], ["P", "4a", 0.2466, 0.0476, 0.258], ["P", "4a", 0.3957, 0.3977, 0.0578], ["O", "4a", 0.0126, 0.3264, 0.2654], ["O", "4a", 0.0805, 0.4277, 0.9484], ["O", "4a", 0.0867, 0.3374, 0.6152], ["O", "4a", 0.1564, 0.1508, 0.102], ["O", "4a", 0.1942, 0.0504, 0.8323], ["O", "4a", 0.2089, 0.3483, 0.4952], ["O", "4a", 0.2837, 0.3602, 0.018], ["O", "4a", 0.3036, 0.0518, 0.6877], ["O", "4a", 0.3415, 0.151, 0.4122], ["O", "4a", 0.4067, 0.3463, 0.9003], ["O", "4a", 0.4164, 0.4233, 0.5712], ["O", "4a", 0.4821, 0.3271, 0.2505]], "relaxed_in": "r²SCAN+U (U = 1.4 eV on Ti and 3 eV on W)", "starting_structure": "a calculated one from the Alexandria database"}, "ground_state": {"method": "r²SCAN+U", "program": "our DFT code", "energy_above_hull_meV_per_atom": 35, "magnetic_order": "ferrimagnetic", "kind_of_order_is_decided_in_this_method": false}, "notes_on_the_results": {"notes": ["The remaining notes are on the crystal's structure and ground state.", "The crystal's relaxation began in space group R3c with 36 atoms in the primitive cell, and didn't keep that symmetry.", "The lowest calculated mixture of competing phases rests on the fitted energy of W, with which that metal's compounds are usually off by 0.1 eV for each of its atoms, and seldom by over 0.3. Alloys and other metal-rich compounds of W are left out in r²SCAN+U, and one of them might lower the mixture.", "The magnetic order is undecided, since the lowest states are too close to rank with confidence.", "The gap depends on the order: in r²SCAN+U and on the same k-points, another state, with opposed spins and no net moment, has a gap that is 0.07 eV wider."]}, "run_times": {"this_property": ["Our DFT code, r²SCAN+U single point with Bader charges (36 atoms, 128 k-points, spin-polarised): 2.6 min on 16 vCPUs (AMD EPYC)."]}}